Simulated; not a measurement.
{"formula": "Hf3CuAu2Zn3", "space_group": "P-62m", "property": "plasma frequency and Fermi velocity", "method": {"name": "r²SCAN", "program": "The DFT code and BoltzTraP2 26.3.1", "known_error": "In our tests on 28 metals, its plasma frequencies missed the measured ones by 13% in the median and were mostly too high, most of all in the magnets Fe and FeSn, at 1.7 and 2.6 times the measured."}, "notes": ["BoltzTraP2 interpolated the bands from 294 irreducible k-points. The sums over the Fermi surface are at 300 K, without spin–orbit coupling. The plasma frequency is Drude's, unscreened. All electrons are taken to have one mean free path λ, which isn't calculated. Correlations that make electrons heavier are left out."], "caution": "Some of these results are doubtful; see the notes after them.", "structure": {"cell": {"a": 7.158, "c": 3.463}, "sites": [["Hf", "3f", 0.3893, 0, 0], ["Cu", "1a", 0, 0, 0], ["Au", "2d", "1/3", "2/3", 0.5], ["Zn", "3g", 0.7473, 0, 0.5]], "relaxed_in": "r²SCAN", "starting_structure": "a calculated one from the Open Quantum Materials Database"}, "values": {"plasma_frequency_eV": 3.03, "rms_fermi_velocity_1e5_m_per_s": 5.05, "resistivity_times_mean_free_path_1e-16_ohm_m2": 27.6, "lowest_plasma_frequency_eV": 0.86, "highest_plasma_frequency_eV": 5.1, "resistivity_times_mean_free_path_along_best_axis_1e-16_ohm_m2": 9.79, "resistivity_times_mean_free_path_along_worst_axis_1e-16_ohm_m2": 305}, "ground_state": {"method": "r²SCAN", "program": "dft", "energy_above_hull_meV_per_atom": 7, "magnetic_order": "none"}, "notes_on_the_results": {"notes": ["The plasma frequency is 0.86 eV in the ab plane and 5.10 along c, with a root mean square of 3.03. On their own k-mesh, these sums have 0.24 states per eV and atom at the Fermi level.", "The resistivity times λ is 305 × 10⁻¹⁶ Ω m² in the ab plane and 9.79 along c, with a harmonic mean of 27.6.", "Its free electrons move almost only along one direction. Such a metal often opens a gap by a Peierls distortion, which needs a larger cell or less symmetry than the relaxation allows."]}, "run_times": {"this_property": ["r²SCAN single point with band energies, 2 runs (9 atoms, 396 k-points): 34 s (bands at 56 k-points) and 46 s (bands at 120 k-points) on 4 vCPUs (AMD EPYC).", "r²SCAN single point with band energies, 3 runs (9 atoms, 396 k-points): from 22 s (bands at 294 k-points) to 31 s (bands at 320 k-points) on 16 vCPUs (AMD EPYC), summing to 83 s.", "BoltzTraP2, band interpolation and Boltzmann transport, 3 runs (9 atoms): from 3 s (5 bands, 294 irreducible k-points) to 4 s (6 bands, 120 irreducible k-points) on 4 vCPUs (AMD EPYC), summing to 11 s.", "Together these used 28 vCPU-minutes."]}}